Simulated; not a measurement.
{"formula": "Pd5TlSe", "space_group": "P4/mmm", "property": "Bader charges", "method": {"name": "r²SCAN, with Bader's analysis of the density", "program": "our DFT code", "known_error": "In our tests on over 100 crystals, our DFT code's and VASP's mean charges of an element differed by 0.01 e in the median, and by about 0.3 e at most, in perchlorates, where our DFT code's match a calculation with all the electrons."}, "notes": ["Sites are numbered by element in the order of the structure's list, and are given only where an element's atoms differ by 0.05 e or more.", "A Bader charge is not an oxidation state: in a salt it's usually smaller, and in an alloy it also counts how the atoms share the space.", "Our own script averages the atoms' charges, and gives any maximum of the density on a bond between two like atoms of a non-metal or metalloid to those atoms.", "Electrons between the atoms, as in an electride, count as an atom's unless the density has a maximum there.", "The values leave out spin–orbit coupling."], "values": {"mean_charges_e": {"Pd": -0.06, "Tl": 0.46, "Se": -0.17}, "charges_of_unlike_sites_e": {"Pd1": -0.17, "Pd2": -0.03}, "mean_basin_volumes_Å3": {"Pd": 16.8, "Tl": 17.5, "Se": 16.3}}, "structure": {"cell": {"a": 4.071, "c": 7.121}, "sites": [["Pd", "1a", 0, 0, 0], ["Pd", "4i", 0, 0.5, 0.2843], ["Tl", "1c", 0.5, 0.5, 0], ["Se", "1b", 0, 0, 0.5]], "relaxed_in": "r²SCAN", "starting_structure": "a calculated one from the Materials Project"}, "ground_state": {"method": "r²SCAN", "program": "our DFT code", "energy_above_hull_meV_per_atom": 3, "magnetic_order": "none"}, "run_times": {"this_property": ["Our DFT code, r²SCAN single point with Bader charges (7 atoms, 720 k-points): 16 s on 4 vCPUs (AMD EPYC)."]}}